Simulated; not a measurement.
{"material": "Cu2ZrAl", "structure_type": "Heusler", "space_group": "Fm-3m (225)", "method": "Plane-wave PAW DFT, on a perfect, fully ordered crystal. r²SCAN, PBEsol and RPBE each relaxed it at 0 K within its space group, and searched its primitive cell for a lower electronic or magnetic state. Each keeps its own lattice. The main method is r²SCAN, whose lattice and moments any further method takes, with no such search. Spin–orbit coupling is left out unless it's named. The linearised Boltzmann equation was solved with harmonic phonons and their couplings from density-functional perturbation theory. It leaves out thermal expansion, anharmonicity, defects, and scattering by other electrons or by spins. A mean resistivity is that of the mean conductivity. A mean free path is the Fermi surface's ρλ over the resistivity, unless it's weighted by the current.", "lab_check": "This method missed its lab check. At room temperature the main method differed from the measured phonon-limited resistivities of 10 compounds by a factor of 1.6 on average (7 too low). Studies of one compound can differ by 70%. It differed from 16 less certain values, most of which include defects' resistance, by a factor of 1.9 on average (15 too low).", "conventional_cell_by_method": {"r²SCAN": {"a_A": 6.2039}, "PBEsol": {"a_A": 6.172}, "RPBE": {"a_A": 6.3019}}, "primitive_cell_in_r²SCAN": {"vectors_A": [[0.0, 3.1019, 3.1019], [3.1019, 0.0, 3.1019], [3.1019, 3.1019, 0.0]], "fractional_sites": [["Zr", 0.5, 0.5, 0.5], ["Al", 0.0, 0.0, 0.0], ["Cu", 0.75, 0.75, 0.75], ["Cu", 0.25, 0.25, 0.25]]}, "by_method": {"r²SCAN": {"resistivity_uohm_cm": {"295 K": 16.9, "373 K": 21.6, "673 K": 39.2}, "at_295_K": {"mean_free_path_nm": 7.29, "current_weighted_mean_free_path_nm": 7.43}, "on_the_0_K_Fermi_surface": {"electron_phonon_coupling": 0.383, "transport_coupling": 0.453, "log_mean_phonon_meV": 12.3, "squared_plasma_energy_eV2": 30.0}}, "PBEsol": {"resistivity_uohm_cm": {"295 K": 17.4, "373 K": 22.3, "673 K": 40.4}, "at_295_K": {"mean_free_path_nm": 6.95, "current_weighted_mean_free_path_nm": 7.08}, "on_the_0_K_Fermi_surface": {"electron_phonon_coupling": 0.379, "transport_coupling": 0.446, "log_mean_phonon_meV": 12.1, "squared_plasma_energy_eV2": 28.7}}, "RPBE": {"resistivity_uohm_cm": {"295 K": 17.7, "373 K": 22.6, "673 K": 40.9}, "at_295_K": {"mean_free_path_nm": 7.15, "current_weighted_mean_free_path_nm": 7.27}, "on_the_0_K_Fermi_surface": {"electron_phonon_coupling": 0.363, "transport_coupling": 0.419, "log_mean_phonon_meV": 12.1, "squared_plasma_energy_eV2": 26.7}}, "r²SCAN with spin–orbit coupling": {"resistivity_uohm_cm": {"295 K": 17.0, "373 K": 21.7, "673 K": 39.4}, "at_295_K": {"mean_free_path_nm": 7.26, "current_weighted_mean_free_path_nm": 7.4}, "on_the_0_K_Fermi_surface": {"electron_phonon_coupling": 0.384, "transport_coupling": 0.453, "log_mean_phonon_meV": 12.3, "squared_plasma_energy_eV2": 30.0}}}, "mean_resistivity_at_295_K": {"range_across_methods_as_percent_of_their_mean": 4.4, "over_copper's_in_the_same_functional": {"r²SCAN": 10.2, "PBEsol": 10.8, "RPBE": 9.47, "r²SCAN with spin–orbit coupling": 10.2}}, "convergence_in_r²SCAN_at_295_K": {"meshes": {"electrons": [16, 16, 16], "phonons": [4, 4, 4], "scattering": [16, 16, 16]}, "compared_with": {"electrons": [24, 24, 24], "phonons": [6, 6, 6], "scattering": [24, 24, 24]}, "largest_change_of_the_resistivity_along_an_axis_percent": 0.1}, "run_times": ["r²SCAN relaxation of the crystal, with a search for lower electronic states, in the DFT code (4 atoms): 17 s on 32 vCPUs (AMD EPYC).", "PBEsol relaxation of the crystal, with a search for lower electronic states, in the DFT code (4 atoms): 19 s on 32 vCPUs (AMD EPYC).", "RPBE relaxation of the crystal, with a search for lower electronic states, in the DFT code (4 atoms): 15 s on 32 vCPUs (AMD EPYC).", "r²SCAN phonons and phonon-limited resistivity, in the DFT code, 3 runs (4 atoms): 224 to 1,285 s each on 32 vCPUs (AMD EPYC, Intel Xeon).", "PBEsol phonons and phonon-limited resistivity, in the DFT code, 2 runs (4 atoms): 229 to 276 s each on 32 vCPUs (AMD EPYC, Intel Xeon).", "RPBE phonons and phonon-limited resistivity, in the DFT code, 2 runs (4 atoms): 201 to 205 s each on 32 vCPUs (AMD EPYC, Intel Xeon).", "r²SCAN with spin–orbit coupling phonons and phonon-limited resistivity, in the DFT code, 2 runs (4 atoms): 1,069 to 1,123 s each on 32 vCPUs (AMD EPYC)."]}